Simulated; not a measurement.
{"material": "amorphous Hf₇₇Ge₉Ta₉Si₅ oxide", "family": "optical oxide films and glasses", "design": {"base": "Hf", "second": "Ta", "second_percent": 9, "third": "Si", "third_percent": 5, "fourth": "Ge", "fourth_percent": 9}, "nominal_atomic_percent": {"Ge": 2.96, "Hf": 25.29, "O": 67.16, "Si": 1.64, "Ta": 2.96}, "method": "One cell of this glass, which learned potentials quenched from the melt and DFT then relaxed. One cell's values scatter about the glass's. Springs kept the hot anions from pairing. So fast a quench leaves more disorder than a real glass has, and the composition may really crystallise or unmix. VASP then calculated the cells in r²SCAN+rVV10 at one k-point, without spin. A cell counts as relaxed if no force is over 0.15 eV/Å. A learned potential proposes how the ions follow a strain or a field, and directions in which it slides are pinned. That can leave one cell's modulus a fifth too high. The moduli are Voigt's averages, an upper bound. Neighbours are counted within 1.32 times the cation's usual distance to its three nearest anions, and their means are over the cations. The mean bond length averages each kind of bond's median. The formation energy is from the elements' crystals and molecules, whose runs had their own cutoff and k-meshes, with no correction. The electrons' responses are plain r²SCAN's. The spectrum is of independent electrons on a finer mesh, with the empty bands raised by HSE06's shift. Tauc's line is fitted where α is 30,000 to 200,000 per cm, and no gap is given where it ends well below the cells' lowest transitions. The index is at 633 nm, from ε∞ in a finite field, with that spectrum's dispersion.", "check_against_measurements": {"summary": "Against measurements on dense films and bulk glasses of oxides and oxynitrides, this method's mean error, and its root-mean-square error in a change, were: density 1% low and 5% (45 cases); Young's modulus 18% low and 21% (29 cases); index 1% high and 3% (34 cases); dielectric constant κ 3% low and 37% (76 cases); Tauc gap 13% low and 23% (31 cases, and 1 with no value). Over amorphous materials of all sorts, they were 1% high and 2% for 50 bond lengths, and 1% high and 13% for 53 coordination numbers. No formation energy or thermal conductivity was compared.", "properties": {"density": {"bar": "met", "least_change_taken_as_resolved": "12%"}, "Young's modulus": {"bar": "missed, with an error in a change of 21% (23% among films), against a bar of 11% and 64% for predicting no change", "least_change_taken_as_resolved": "26%"}, "refractive index": {"bar": "missed, with an error in a change of 4.1% among films, against a bar of 3.5% and 19% for predicting no change", "least_change_taken_as_resolved": "7%"}, "dielectric constant κ": {"bar": "missed, with an error in a change of 37% (45% among films), against a bar of 15% and 90% for predicting no change", "least_change_taken_as_resolved": "57%"}, "Tauc gap": {"bar": "missed, with an error in a change of 23%, against a bar of 9% and 39% for predicting no change", "least_change_taken_as_resolved": "26%"}, "mean bond length": {"bar": "missed, with an error in a change of 2.7% among films, against a bar of 2% and 22% for predicting no change", "least_change_taken_as_resolved": "4%"}, "mean coordination number": {"bar": "missed, with an error in a change of 13% (15% among films), against a bar of 10% and 69% for predicting no change", "least_change_taken_as_resolved": "17%"}}}, "atoms_in_the_cell": {"Ge": 2, "Hf": 25, "O": 68, "Si": 2, "Ta": 4}, "density_g_per_cm3": 8.708, "youngs_modulus_gpa": 125.351, "mean_coordination": 6.152, "mean_bond_length_angstrom": 2.064, "formation_energy_ev_per_atom": -3.47, "bulk_modulus_gpa": 113.102, "shear_modulus_gpa": 47.652, "failures": [], "structure_from_the_learned_potential": {"cubic_cell_side_angstrom": 10.747, "positions_angstrom": {"Ge": [[10.497, 6.643, 0.594], [2.617, 5.602, 4.155]], "Hf": [[1.753, 8.898, 2.079], [8.674, 0.17, 6.714], [3.264, 4.092, 7.324], [3.733, 0.759, 6.648], [8.972, 1.876, 3.937], [10.39, 6.991, 5.57], [7.41, 8.149, 4.821], [3.044, 6.06, 0.84], [5.71, 8.87, 7.553], [0.383, 1.031, 0.747], [9.287, 9.415, 2.41], [8.687, 7.281, 8.406], [1.054, 1.744, 8.344], [5.802, 5.591, 5.28], [0.334, 4.031, 2.082], [7.646, 5.256, 2.362], [8.906, 10.069, 9.947], [8.287, 3.624, 7.335], [2.508, 1.989, 3.846], [3.286, 9.907, 10.005], [0.26, 3.526, 5.595], [7.981, 2.317, 0.881], [5.858, 4.925, 9.811], [6.348, 7.983, 0.076], [5.953, 1.675, 8.961]], "O": [[5.021, 3.006, 10.402], [0.631, 8.781, 5.753], [9.494, 5.416, 1.466], [9.588, 7.647, 10.16], [4.331, 2.075, 4.904], [9.226, 0.874, 2.088], [5.721, 4.189, 3.604], [0.016, 6.931, 7.667], [4.25, 9.458, 5.984], [10.702, 7.896, 1.847], [3.76, 5.248, 5.48], [9.334, 10.671, 4.745], [2.276, 10.548, 1.041], [0.466, 1.748, 4.349], [6.751, 4.302, 6.325], [7.968, 9.23, 0.81], [7.087, 4.135, 0.71], [4.44, 0.724, 10.318], [10.458, 3.224, 7.749], [7.021, 6.48, 9.373], [7.532, 0.931, 10.234], [7.152, 9.659, 6.218], [7.206, 8.897, 9.071], [0.094, 0.568, 6.809], [9.288, 8.03, 4.003], [9.987, 2.873, 0.756], [10.33, 0.965, 9.573], [1.174, 5.775, 1.704], [6.035, 7.179, 6.544], [4.418, 2.424, 7.692], [2.541, 0.078, 8.239], [1.927, 1.712, 10.234], [7.311, 9.565, 3.203], [9.306, 9.549, 8.057], [9.133, 5.182, 8.583], [4.916, 6.351, 0.235], [1.174, 6.488, 4.352], [6.997, 3.482, 8.91], [5.316, 0.126, 7.777], [7.039, 1.505, 4.681], [7.653, 1.55, 7.658], [10.408, 9.943, 0.592], [9.739, 5.02, 6.023], [4.618, 8.628, 9.291], [7.714, 3.015, 2.798], [7.41, 6.13, 4.206], [8.579, 7.452, 6.395], [3.566, 5.976, 2.753], [2.102, 2.362, 6.479], [9.184, 2.43, 5.847], [2.55, 8.044, 0.391], [2.958, 8.644, 3.611], [5.398, 7.852, 4.21], [4.027, 2.096, 2.386], [1.86, 3.946, 3.994], [4.455, 5.157, 8.421], [1.546, 2.28, 1.984], [7.098, 6.867, 1.541], [2.934, 4.083, 0.545], [1.873, 3.781, 8.75], [0.487, 10.107, 3.136], [9.962, 3.787, 3.673], [0.781, 5.815, 10.061], [4.915, 10.387, 3.587], [5.319, 9.353, 1.21], [6.373, 1.054, 2.011], [2.453, 0.255, 4.961], [1.457, 4.984, 6.639]], "Si": [[6.03, 10.211, 2.38], [4.322, 9.046, 4.378]], "Ta": [[0.584, 10.479, 5.129], [3.473, 2.307, 0.523], [0.327, 5.133, 8.3], [5.78, 2.307, 3.578]]}}, "structure_relaxed_by_dft": {"cubic_cell_side_angstrom": 10.728, "positions_angstrom": {"Ge": [[10.472, 6.642, 0.593], [2.626, 5.597, 4.13]], "Hf": [[1.741, 8.881, 2.07], [8.645, 0.188, 6.673], [3.264, 4.084, 7.303], [3.738, 0.756, 6.636], [8.977, 1.878, 3.913], [10.369, 6.983, 5.553], [7.395, 8.145, 4.812], [3.032, 6.045, 0.81], [5.697, 8.857, 7.542], [0.374, 1.033, 0.748], [9.26, 9.41, 2.41], [8.67, 7.269, 8.38], [1.046, 1.725, 8.324], [5.799, 5.58, 5.285], [0.348, 4.034, 2.068], [7.63, 5.249, 2.382], [8.895, 10.044, 9.922], [8.279, 3.604, 7.335], [2.51, 1.983, 3.845], [3.264, 9.868, 9.992], [0.266, 3.51, 5.583], [7.957, 2.331, 0.864], [5.86, 4.912, 9.809], [6.337, 7.965, 0.076], [5.937, 1.668, 8.952]], "O": [[5.006, 2.997, 10.384], [0.639, 8.756, 5.754], [9.476, 5.401, 1.468], [9.569, 7.656, 10.134], [4.329, 2.078, 4.913], [9.205, 0.879, 2.069], [5.726, 4.191, 3.606], [0.012, 6.915, 7.652], [4.242, 9.438, 5.978], [10.668, 7.891, 1.848], [3.754, 5.242, 5.475], [9.32, 10.642, 4.709], [2.279, 10.544, 1.042], [0.466, 1.742, 4.34], [6.731, 4.283, 6.343], [7.944, 9.219, 0.807], [7.039, 4.143, 0.739], [4.416, 0.718, 10.294], [10.436, 3.209, 7.742], [7.02, 6.466, 9.37], [7.512, 0.923, 10.221], [7.13, 9.648, 6.207], [7.196, 8.871, 9.045], [0.088, 0.568, 6.788], [9.275, 8.018, 3.992], [9.964, 2.877, 0.754], [10.299, 0.958, 9.552], [1.183, 5.793, 1.715], [6.047, 7.169, 6.532], [4.41, 2.417, 7.685], [2.536, 0.082, 8.225], [1.909, 1.72, 10.21], [7.289, 9.552, 3.192], [9.278, 9.548, 8.021], [9.116, 5.17, 8.573], [4.914, 6.337, 0.241], [1.176, 6.474, 4.35], [7.023, 3.465, 8.941], [5.312, 0.123, 7.771], [7.045, 1.483, 4.675], [7.62, 1.55, 7.635], [10.397, 9.923, 0.596], [9.723, 5.005, 6.025], [4.61, 8.607, 9.281], [7.712, 3.014, 2.791], [7.409, 6.121, 4.224], [8.568, 7.453, 6.379], [3.578, 5.973, 2.729], [2.096, 2.36, 6.458], [9.168, 2.415, 5.836], [2.533, 8.038, 0.374], [2.937, 8.63, 3.612], [5.387, 7.833, 4.202], [4.03, 2.103, 2.393], [1.868, 3.938, 3.976], [4.451, 5.144, 8.407], [1.542, 2.263, 1.987], [7.091, 6.865, 1.56], [2.918, 4.067, 0.555], [1.873, 3.768, 8.728], [0.493, 10.104, 3.116], [9.959, 3.781, 3.659], [0.784, 5.808, 10.045], [4.899, 10.376, 3.58], [5.291, 9.345, 1.194], [6.368, 1.06, 2.003], [2.456, 0.25, 4.958], [1.45, 4.967, 6.623]], "Si": [[6.011, 10.199, 2.365], [4.308, 9.029, 4.37]], "Ta": [[0.588, 10.454, 5.112], [3.461, 2.278, 0.527], [0.327, 5.112, 8.278], [5.783, 2.301, 3.582]]}}, "run_times": ["melt and quench on the learned potential PET-MAD-S 1.6 (with VASP's single points, to correct its pressure), 6 runs (97 to 101 atoms): 4,997 to 13,358 s each on 4 vCPUs (AMD EPYC, Intel Xeon).", "r²SCAN+rVV10 relaxation in VASP, 6 runs (97 to 101 atoms): 838 to 4,391 s each on 16 vCPUs (AMD EPYC, Intel Xeon).", "r²SCAN response to a field in VASP, 4 runs (97 to 101 atoms): 1,027 to 2,447 s each on 16 vCPUs (AMD EPYC, Intel Xeon).", "r²SCAN+rVV10 force constants in VASP, 4 runs (97 to 101 atoms): 886 to 1,942 s each on 16 vCPUs (AMD EPYC, Intel Xeon).", "r²SCAN+rVV10 elastic constants in VASP, 6 runs (97 to 101 atoms): 1,751 to 4,437 s each on 16 vCPUs (AMD EPYC).", "HSE06 levels in VASP, 4 runs (97 to 101 atoms): 177 to 385 s each on 16 vCPUs (AMD EPYC, Intel Xeon).", "r²SCAN optical spectrum in VASP, 4 runs (97 to 101 atoms): 836 to 1,036 s each on 16 vCPUs (AMD EPYC, Intel Xeon)."]}